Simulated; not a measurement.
{"formula": "In2Te2Se", "space_group": "Cc", "property": "point defect", "of": {"defect": "Te vacancy", "site": ["Te", "4a", 0.1494, 0.2773, 0.9034]}, "method": {"name": "DD-RSH-CAM supercell at one k-point, with the atoms held where r²SCAN+rVV10 left them after a search in PBEsol, and corrected for its size", "program": "VASP 6.6.1, with our DFT code for the band gap and the permittivities, and pydefect 0.10.1 for the correction", "known_error": "Seven anion vacancies' levels were 0.2 eV from measured ones on average."}, "notes": ["Charges from +2 to −4 were calculated, in a supercell of 50 atoms whose images lie 12.2 Å apart. There, at one mean-value k-point, away from Γ, VASP relaxed 20 defect structures with PBEsol, and then, with r²SCAN+rVV10, the best at each charge that the defect held. A relaxation stops, often at its first step in the second functional, once it is predicted to gain under 4 meV more in the first or 8 meV in the second, and that gain is counted. One that runs out of steps may have up to 50 meV left. The size correction (after Kumagai and Oba) uses a static permittivity of 10.8 to 15.1 by axis. Of two sites it is on the one that is lowest at a charge of +2, by 0.05 eV in PBEsol. Its other charges were started only there, and on another site its levels may differ.", "VASP then ran DD-RSH-CAM on six of the defect's structures and on the perfect cell, with the atoms held. Those are the states that were stable in r²SCAN or might become so, and the hybrid hasn't tested any other charge. The valence-band top is the perfect cell's highest level, moved by r²SCAN's step from its k-point to the true top, and the gap of 1.9 eV is DD-RSH-CAM's by our DFT code. These values leave out spin–orbit coupling, which narrows the ground state's gap by 0.17 eV. DD-RSH-CAM's share of exact exchange falls from 100% at short range to 12% at long range, which is the inverse of the crystal's electronic permittivity, and is half way between at 0.4 Å.", "Only the nearest neighbours are listed, so longer bonds may be left out.", "The remaining notes are on the crystal's structure and ground state.", "The gap in r²SCAN+rVV10 is typically 20 to 30% too narrow, by our tests.", "With spin–orbit coupling a gap in r²SCAN+rVV10 is usually too narrow, so it needn't be nearer the real one than the gap without."], "caution": "Some of these results are doubtful; see the notes after them.", "values": {"host_band_gap_eV": 1.94, "stable_charges": [2, 0, -2], "further_charges_may_be_stable": true, "transition_levels": [{"charges": "+2/0", "above_valence_band_eV": 0.63, "below_conduction_band_eV": 1.31}, {"charges": "0/-2", "above_valence_band_eV": 1.41, "below_conduction_band_eV": 0.53}]}, "structure": {"cell": {"a": 7.445, "b": 12.829, "c": 7.536, "beta": 109.44}, "sites": [["In", "4a", 0, 0.0895, 0], ["In", "4a", 0.046, 0.2575, 0.5094], ["Te", "4a", 0.1494, 0.2773, 0.9034], ["Te", "4a", 0.1939, 0.076, 0.3937], ["Se", "4a", 0.1397, 0.4185, 0.3629]], "relaxed_in": "r²SCAN+rVV10", "starting_structure": "a calculated one, made by putting other elements into a structure from the Materials Project or the Crystallography Open Database and relaxing it with the learned potential PET-OMat"}, "ground_state": {"method": "r²SCAN+rVV10", "program": "our DFT code", "energy_above_hull_meV_per_atom": 11, "magnetic_order": "none"}, "notes_on_the_results": {"notes": ["As the Fermi level rises through the gap, the defect's charge goes from +2 to 0, then −2. (+2/0) lies 0.63 eV above the valence-band top and 1.31 eV below the conduction-band bottom. It takes more than one electron at once (negative U), and there the charge +1 lies 0.43 eV higher. (0/−2) lies 1.41 eV above the valence-band top and 0.53 eV below the conduction-band bottom. It takes more than one electron at once, but there the charge −1 lies 0.01 eV higher, so near that a negative U isn't shown.", "Counting from the valence-band top, the study from r²SCAN+rVV10's energies, in HSE06's gap of 1.7 eV, has (+2/0) at 0.34 eV; (0/−1) at 1.14 eV; (−1/−2) at 1.16 eV. That puts (+2/0) 1.35 eV, (0/−1) 0.54 eV and (−1/−2) 0.52 eV below HSE06's conduction-band bottom.", "At a charge of +2, one In atom nearby moves 1.0 Å away from the site, and then has 1 Se at 2.47 Å and 2 Te at 2.79 Å, while 2 other In atoms move 0.6 to 0.7 Å away from the site. At a charge of 0, one In atom nearby moves 1.0 Å away from the site, and then has 1 Se at 2.47 Å and 2 Te at 2.78 to 2.81 Å, while 2 other In atoms move 0.7 Å towards the site. At a charge of −2, one In atom nearby moves 1.2 Å towards the site, and then has 1 Se at 2.67 Å, 2 In at 2.89 to 2.93 Å and 2 Te at 2.97 to 3.20 Å, while one other In atom moves 0.9 Å towards the site.", "The study in r²SCAN has these doubts, which the hybrid hasn't tested. With the Fermi level at the valence-band top, Se on Te's site and a distant vacancy of Se together cost 0.5 eV less, so there this vacancy may turn into such a pair."]}, "run_times": {"this_property": ["Our DFT code, r²SCAN DFPT permittivity and Born charges with their ground state (10 atoms, 84 k-points, 288-point k-mesh for the density and further k-points of its own for the field's response): 2.4 min on 16 vCPUs (AMD EPYC).", "Our DFT code, RPA@r²SCAN dielectric matrix at one q-point with its ground state (10 atoms, 3 k-points, 1,416 empty bands, 150 eV screening cutoff): 56 s on 16 vCPUs (AMD EPYC).", "Our DFT code, DD-RSH-CAM single point (10 atoms, 60 k-points): 2.7 min on 32 vCPUs (AMD EPYC).", "Our DFT code, DD-RSH-CAM's screened stand-in single point with band energies (10 atoms, 60 k-points, bands at 3 k-points): 4.4 min on 32 vCPUs (Intel Xeon).", "Our DFT code, r²SCAN single point, 2 runs (10 atoms): 18 s (3×3×3 k-mesh) and 29 s (5×5×5 k-mesh) on 4 vCPUs.", "Our DFT code, r²SCAN single point with band energies, 3 runs (10 atoms): from 8 s (3×3×3 k-mesh, bands at 5 k-points) to 52 s (3×3×3 k-mesh, bands at 76 k-points) on 4 vCPUs, summing to 79 s.", "Our DFT code, HSE06 single point with band energies (10 atoms, 60 k-points, bands at 3 k-points): 2.7 min on 32 vCPUs (Intel Xeon).", "Our DFT code, r²SCAN DFPT Γ-point phonons, permittivity and Born charges with their ground state (10 atoms, 84 k-points, 135-point k-mesh for the density and further k-points of its own for the field's response): 7.0 min on 4 vCPUs (AMD EPYC).", "pydefect, finite-size charge corrections, 32 runs: 2 to 5 s each on 4 vCPUs, summing to 80 s.", "Its runs, timed or not, include those on the perfect crystal, and the semilocal search for the defect's structures."]}}